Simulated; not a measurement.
{"formula": "PbS", "space_group": "Fm-3m", "property": "relaxed structure and ground state", "method": {"name": "r²SCAN0", "program": "dft", "in_general": "The crystal is relaxed with density functional theory in a plane-wave PAW code, using r²SCAN0, a hybrid of r²SCAN with a quarter of exact exchange, with spin. DFT starts from a learned potential's guess (PET-MAD or PET-OMat) where that lies near the starting structure, and from the starting structure too where the guess goes far. A few collinear magnetic orders are tried wherever a moment survives, and the relaxation keeps the starting symmetry unless such an order lowers it. All this is at 0 K, for perfectly ordered crystals, without zero-point energy, spin–orbit coupling, a Hubbard U or long-range dispersion forces. Here r²SCAN relaxes each crystal first and searches its magnetic orders. r²SCAN0 then relaxes it again on a coarser k-mesh, and its energy is corrected to the usual mesh by the change that r²SCAN shows between the two. In HSE06, where we tested it, that leaves an error of about 2 meV per atom in an insulator, and up to 20 in a metal. Where both functionals give a crystal no moments and a gap of over 0.15 eV, and r²SCAN shows that the coarser mesh displaces its structure, that is corrected in the same way.", "caveats": ["r²SCAN0 is meant for wide gaps. In our tests, those that it put under 5 eV were 0.8 eV too wide on average.", "Spin–orbit coupling, which is left out, may narrow this gap. In our tests on 186 insulators with lead, pooled over methods from PBE and r²SCAN to hybrids and G₀W₀, it took 0.3 eV off the gap in the median, and up to 1.4."]}, "structure": {"cell": {"a": 5.956}, "sites": [["Pb", "4a", 0, 0, 0], ["S", "4b", 0.5, 0.5, 0.5]], "relaxed_in": "r²SCAN0", "starting_structure": "a measured one from the Crystallography Open Database", "before_relaxation": {"space_group": "Fm-3m", "cell": {"a": 5.93}, "sites": [["Pb", "4a", 0, 0, 0], ["S", "4b", 0.5, 0.5, 0.5]]}}, "values": {"volume_Å3_per_atom": 26.41, "density_g_per_cm3": 7.52, "formation_energy_eV_per_atom": -0.657, "band_gap_eV": 1.55, "least_direct_gap_eV": 1.55, "magnetic_order": "none"}, "measured": ["Measured at 250 K: a = 5.930 Å (Noda et al., Acta Crystallographica C, 1987; COD 9013402). The relaxed volume is 1.3% larger."], "notes_on_the_results": {"notes": ["Relaxed PbS: space group Fm-3m, 2 atoms in the primitive cell, 26.41 Å³ per atom, 7.52 g/cm³", "Neighbours: Pb has 6 S at 2.98 Å [PbS₆ octahedron]. S has 6 Pb at 2.98 Å.", "Formation energy: −0.657 eV per atom, from fcc Pb (space group Fm-3m) and orthorhombic S₈ (space group Fddd).", "Magnetism: no moments.", "r²SCAN had relaxed the crystal to 26.65 Å³ per atom.", "Band gap (r²SCAN0): 1.55 eV, direct, at L. Spin–orbit coupling, which is left out, may narrow this gap. In our tests on 186 insulators with lead, pooled over methods from PBE and r²SCAN to hybrids and G₀W₀, it took 0.3 eV off the gap in the median, and up to 1.4. On this structure r²SCAN's gap is 0.66 eV, and direct. r²SCAN0 is meant for wide gaps. In our tests, those that it put under 5 eV were 0.8 eV too wide on average."]}, "run_times": {"this_calculation": ["r²SCAN single point, 3 runs (2 atoms): from 1 s (5×5×5 k-mesh) to 7 s (6×6×6 k-mesh, spin-polarised) on 4 vCPUs (Intel Xeon), summing to 10 s.", "r²SCAN relaxation, 2 runs (2 atoms, 4 steps): 3 s (7×7×7 k-mesh) and 9 s (9×9×9 k-mesh) on 4 vCPUs (Intel Xeon).", "r²SCAN0 relaxation (2 atoms, 5×5×5 k-mesh, 4 steps): 12 s on 16 vCPUs (Intel Xeon).", "r²SCAN single point with band energies, 2 runs (2 atoms, 432 k-points): 1 s (bands at 12 k-points) and 2 s (bands at 96 k-points) on 4 vCPUs (Intel Xeon).", "r²SCAN0 single point (2 atoms, 7×7×7 k-mesh): 5 s on 16 vCPUs (Intel Xeon).", "r²SCAN0 single point with band energies (2 atoms, 7×7×7 k-mesh, bands at 1 k-point): 32 s on 16 vCPUs (Intel Xeon).", "Together these used 15 vCPU-minutes."]}}